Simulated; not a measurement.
{"fragment": "SiH3N(CH3)2", "formula": "SiC2H9N", "covered_by": "N(CH3)2*, 6 in the cell, or 3.9 a nm²", "face": "TaSi₂(10-12)", "about": "Part of a network of reactions for the thermal atomic layer deposition of TaSi2 on itself. The slab was cut from the crystal at rev-vdW-DF2's lattice (a = 4.800, c = 6.586 Å), and is 7.6 Å thick, with its lowest 52% of atoms held and Si outermost. In rev-vdW-DF2 it had the lowest surface energy of 24 endings of 6 low-index faces that aren't polar, each in its smallest cell, at chemical potentials midway between those of the film's equilibria with its two neighbouring solids. In rev-vdW-DF2's tests of this slab with Cl, CO and an adatom, a finer k-mesh than the energies' moved an energy of adsorption by up to 0.009 eV (0.6%), a wider cell (where the site was the same) by 0.01 eV (0.7%), and more held layers by 0.06 eV (3.8%), where the percentages are of those energies' mean size.", "method": "Plane-wave PAW DFT in our DFT code. rev-vdW-DF2 made the structures and vibrations, from starts that learned potentials proposed, and r²SCAN+rVV10, optB88-vdW and RPBE are single points on those structures. optB88-vdW is close kin to rev-vdW-DF2, so their agreement shows little. RPBE has no dispersion, so it binds large fragments too weakly, to the slab and to each other. A star marks what is adsorbed. Energies are electronic, with no zero-point energy unless they say so. PET-MAD ran with D3 dispersion. The slab is Ta27Si60, with its lowest 45 atoms held, in a cell of 1.53 nm² by 27.5 Å, with a dipole correction. Its k-mesh is 2×2 shifted for structures and 3×3 shifted for energies, which are extrapolated from a Gaussian smearing of 0.2 eV. Each energy had a search for lower electronic states. rev-vdW-DF2's also tested for a magnet, and the other methods have spin only where it found one. In a bond or a structure the slab's atoms are marked (s) and the layer's (l), and z is from the slab's highest atom under the layer alone. Atoms count as bonded within 1.22 times the sum of their covalent radii plus 0.1 Å, and hollows of different stacking aren't told apart. Wavenumbers are with the slab held still, so by the reduced mass the stretch of a bond to one of its atoms is too low, by up to about half where that atom is much the lighter. The layer is held still too, so the stretch of a heavy atom's bond to one of its light atoms can be several times too low. The layer's copies are spectators, and whatever the equation names is added to them. Every structure has that same count, which stay whole on the slab but are arranged anew, and its energy is taken against the layer alone, as its own search arranged it, which needn't be the lowest way. What is added can squeeze the spectators into the rest of a small cell, which can cost more than on a wide face at this coverage. Only a metal atom that is added, bare or in a complex, may bond to spectators, and not if one of its ligands is their like. Any other bond to one counts as another species, and so as another step. Whether such a layer would form, or last at a process's temperature, isn't tested here.", "the_layer_alone_in_rev-vdW-DF2": {"copies_by_their_bonds": {"N to 1 Si and 1 Ta": 3, "N to 1 Si": 3}}, "known_errors": ["Against 9 binding energies of H, O and small molecules on Ru, Rh and Ir, derived from measurements, the mean absolute error was 0.33 eV (29% of the mean size) in rev-vdW-DF2, 0.49 (43%) in r²SCAN+rVV10, 0.33 (29%) in optB88-vdW and 0.29 (25%) in RPBE. In rev-vdW-DF2, all of them were too strong. RPBE's error is mostly that of NH₃ and two alkanes, which it binds too weakly or not at all. In rev-vdW-DF2, 7 differences between them of over 0.2 eV (0.61 on average) were 25% off, and 100% had the right sign. So rev-vdW-DF2 missed our pass mark (0.2 eV and 25%, with differences under 50% off and 85% right in sign). Trends between faces are barely tested. No measured case had a halogen, a precursor or a large ligand, or was on Mo or a compound.", "That check is of clean faces. Among spectators only two values were checked, water's binding among O on Ru and CO's barrier to burning among O on Rh (with 0.44 of a layer, against the measured 0.5), and the mean absolute error was 0.18 eV (20% of the mean size) in rev-vdW-DF2, 0.33 (37%) in r²SCAN+rVV10, 0.18 (21%) in optB88-vdW and 0.27 (30%) in RPBE. These are too few for a pass.", "A lower arrangement may exist. A fragment that is no step's reactant has seldom had such a start.", "Of 161 random states and tops on covered faces, a search twice as long from another seed found one lower by over 0.1 eV for 29 (18%), by 1.12 eV at most, and only a higher one for 25. It found one for 1 of the 2 that had none.", "In 14 random cases with no spin in the narrower cells, VASP's r²SCAN+rVV10 gave the saddles' heights over their two ends within 0.008 eV of this program's on average (1.0% of their mean size), and 0.04 eV at worst."], "search": "The learned potential PET-MAD relaxed 56 starts, and then 32 changes to the lowest. The starts brought the free molecule down onto the layer or into a hole in it, or took its poses from the clean face, so a lower form may lie behind a barrier. Some were set aside, as it broke up (3 starts); one of the slab's atoms left its site (2 starts); it bonded to a spectator (1 start). Another learned potential relaxed the lowest again. DFT relaxed 5 of the proposed structures.", "reaction": "SiH3N(CH3)2(g) → SiH3N(CH3)2*", "its_energy_eV": {"covered": {"rev-vdW-DF2": -0.37, "r²SCAN+rVV10": -0.41, "optB88-vdW": -0.52, "RPBE": 0.32, "range": "0.84 eV, 207% of their mean size (0.15 eV without RPBE)", "signs": "differ, but only by RPBE's"}, "clean": {"rev-vdW-DF2": -1.66, "r²SCAN+rVV10": -1.82, "optB88-vdW": -1.48, "RPBE": -0.51}}, "rise_from_the_clean_face_eV": {"rev-vdW-DF2": 1.29, "r²SCAN+rVV10": 1.41, "optB88-vdW": 0.96, "RPBE": 0.83, "range": "0.58 eV, 52% of their mean size (0.45 eV without RPBE)", "signs": "agree"}, "in_rev-vdW-DF2": {"bonded": "it lies clear of the slab", "bonded_on_the_clean_face": "N to 1 Si; Si to 1 Si and 2 Ta; H to 1 Ta (×2)", "bonds_to_the_slab_Å": "none, and the nearest contact is 3.70 Å", "own_bonds_Å": {"C1–N5": 1.45, "N5–C6": 1.45, "N5–Si10": 1.72, "Si10–H11": 1.5, "Si10–H12": 1.5, "Si10–H13": 1.49}, "bader_charge_e": -0.0, "bader_charges_e": {"C1": 0.36, "N5": -1.46, "C6": 0.36, "Si10": 2.77}, "work_function_eV": {"the_layer_alone": 3.4, "with_it": 3.49}, "wavenumbers_cm-1": "36 42 50 64 69 87 115 159 228 242 273 359 654 670 702 887 936 963 1000 1060 1085 1128 1181 1281 1398 1420 1423 1428 1451 1472 2094 2142 2155 2861 2872 2901 2909 2995 3009", "to_the_nearest_spectators_Å": ["H9–H(l) 2.26", "H7–H(l) 2.43", "Si10–H(l) 3.33"], "structure_Å": "C1 0.00 0.00 5.17; H2 0.07 -0.72 5.99; H3 0.61 -0.38 4.33; H4 0.46 0.95 5.51; N5 -1.39 0.21 4.80; C6 -1.57 1.21 3.76; H7 -1.16 2.18 4.09; H8 -1.07 0.94 2.81; H9 -2.64 1.35 3.55; Si10 -2.62 -0.89 5.29; H11 -2.61 -2.23 4.61; H12 -2.48 -1.15 6.75; H13 -3.93 -0.24 4.98; H(l) -4.56 1.07 2.39; H(l) 0.28 4.09 3.66; H(l) -1.84 -1.28 2.07"}, "notes": ["SiH3N(CH3)2* is bound differently on the clean face (N to 1 Si; Si to 1 Si and 2 Ta; H to 1 Ta (×2)), so the two faces' values are of unlike states."], "doubts": ["Some of these results are doubtful; see the notes after them."], "notes_on_the_results": {"doubts": ["In rev-vdW-DF2 2 of 5 starts of SiH3N(CH3)2* didn't stay as they were. The lowest of those became SiH2N(CH3)2* + H*, 0.13 eV below the given state, which may be short-lived.", "On PET-MAD 6 of 56 starts of SiH3N(CH3)2* broke up, so it may split where it reaches the slab, as most of those starts put it in a ready hole in the layer. Its state is only the lowest that stayed whole.", "In rev-vdW-DF2 1 of 3 starts of SiH3N(CH3)2* on the clean face didn't stay as they were. The lowest of those became SiH2N(CH3)2* + H*, 0.13 eV above the given state, which may be short-lived."]}, "run_times": ["a search for a fragment's layers with the learned potential PET-MAD (195 atoms): 5,855 s on 16 vCPUs (Intel Xeon).", "anneals by molecular dynamics, and relaxations with a learned potential, and not DFT (141 atoms): 106 s on one shared H100.", "relaxations with a learned potential, and not DFT, 2 runs (141 to 154 atoms): 1 to 3 s each on one shared H100.", "rev-vdW-DF2 relaxation of a slab in our DFT code, 9 runs (141 to 154 atoms): 194 to 605 s each on 16 vCPUs (AMD EPYC, Intel Xeon).", "rev-vdW-DF2 single point on a slab in our DFT code, with a search for lower electronic states, 7 runs (141 to 154 atoms): 49 to 1,121 s each on 16 vCPUs (AMD EPYC, Intel Xeon).", "a search for a fragment's poses with the learned potential PET-MAD (100 atoms): 940 s on 16 vCPUs (AMD EPYC).", "a search for a fragment's poses among spectators with the learned potential PET-MAD (154 atoms): 2,273 s on 16 vCPUs (Intel Xeon).", "r²SCAN+rVV10 single point on a slab in our DFT code, with a search for lower electronic states, 4 runs (141 to 154 atoms): 226 to 550 s each on 16 vCPUs (AMD EPYC, Intel Xeon).", "optB88-vdW single point on a slab in our DFT code, with a search for lower electronic states, 4 runs (141 to 154 atoms): 87 to 240 s each on 16 vCPUs (AMD EPYC, Intel Xeon).", "RPBE single point on a slab in our DFT code, with a search for lower electronic states, 4 runs (141 to 154 atoms): 92 to 252 s each on 16 vCPUs (Intel Xeon).", "rev-vdW-DF2 force constants of an adsorbate by finite differences in our DFT code, 3 runs (154 atoms): 711 to 2,701 s each on 16 vCPUs (AMD EPYC, Intel Xeon).", "rev-vdW-DF2 relaxation with a molecule's height held in our DFT code, with the learned potential PET-MAD choosing the steps, 2 runs (154 atoms): 163 to 279 s each on 16 vCPUs (AMD EPYC, Intel Xeon)."]}